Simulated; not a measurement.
{"formula": "HfMnPt2", "space_group": "P4/mmm", "property": "plasma frequency and Fermi velocity", "method": {"name": "r²SCAN", "program": "The DFT code and BoltzTraP2 26.3.1", "known_error": "In our tests on 28 metals, its plasma frequencies missed the measured ones by 13% in the median and were mostly too high, most of all in the magnets Fe and FeSn, at 1.7 and 2.6 times the measured."}, "notes": ["BoltzTraP2 interpolated the bands from 6900 irreducible k-points. The sums over the Fermi surface are at 300 K, without spin–orbit coupling. The plasma frequency is Drude's, unscreened. All electrons are taken to have one mean free path λ, which isn't calculated. Correlations that make electrons heavier are left out.", "These are the figures of the magnetic order that is given, and can change much with that order.", "The remaining notes are on the crystal's structure and ground state.", "r²SCAN can give a metal moments that are too large, or that the real one lacks, and can choose the wrong order."], "caution": "The crystal's structure or ground state is in some doubt; see the notes after the results.", "values": {"plasma_frequency_eV": 2.48, "rms_fermi_velocity_1e5_m_per_s": 3.41, "resistivity_times_mean_free_path_1e-16_ohm_m2": 30.1, "lowest_plasma_frequency_eV": 2.46, "highest_plasma_frequency_eV": 2.48, "resistivity_times_mean_free_path_along_best_axis_1e-16_ohm_m2": 28.8, "resistivity_times_mean_free_path_along_worst_axis_1e-16_ohm_m2": 33.3}, "structure": {"cell": {"a": 4.09, "c": 3.853}, "sites": [["Hf", "1a", 0, 0, 0], ["Mn", "1c", 0.5, 0.5, 0], ["Pt", "2e", 0, 0.5, 0.5]], "relaxed_in": "r²SCAN", "starting_structure": "a calculated one from the Alexandria database"}, "ground_state": {"method": "r²SCAN", "program": "dft", "energy_above_hull_meV_per_atom": 93, "magnetic_order": "antiferromagnetic"}, "notes_on_the_results": {"notes": ["The plasma frequency is 2.48 eV in the ab plane and 2.46 along c, with a root mean square of 2.48. On their own k-mesh, these sums have 0.33 states per eV and atom at the Fermi level.", "The resistivity times λ is 28.8 × 10⁻¹⁶ Ω m² in the ab plane and 33.3 along c, with a harmonic mean of 30.1.", "The remaining notes are on the crystal's structure and ground state.", "Against the structure on which the magnetic orders were first compared, the lowest one's relaxation strains the crystal by up to 1.8%."]}, "run_times": {"this_property": ["r²SCAN single point with band energies, 26 runs (8 atoms, 648 k-points, spin-polarised): from 18 s (bands at 72 k-points) to 38 s (bands at 627 k-points) on 16 vCPUs (AMD EPYC), summing to 12 min.", "BoltzTraP2, band interpolation and Boltzmann transport, 5 runs (8 atoms, 16 bands): from 6 s (72 irreducible k-points) to 66 s (2,556 irreducible k-points) on 4 vCPUs (Intel Xeon), summing to 1.9 min.", "BoltzTraP2, band interpolation and Boltzmann transport (8 atoms, 16 bands, 6,900 irreducible k-points): 4.9 min on 32 vCPUs (AMD EPYC).", "Together these used 5.9 vCPU-hours."]}}